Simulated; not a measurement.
{"formula": "Cs3Pb2(CO3)3I", "space_group": "C2/m", "property": "Bader charges", "method": {"name": "r²SCAN, with Bader's analysis of the density", "program": "our DFT code", "known_error": "In our tests on over 100 crystals, our DFT code's and VASP's mean charges of an element differed by 0.01 e in the median, and by about 0.3 e at most, in perchlorates, where our DFT code's match a calculation with all the electrons."}, "notes": ["Sites are numbered by element in the order of the structure's list, and are given only where an element's atoms differ by 0.05 e or more.", "A Bader charge is not an oxidation state: in a salt it's usually smaller, and in an alloy it also counts how the atoms share the space.", "Our own script averages the atoms' charges, and gives any maximum of the density on a bond between two like atoms of a non-metal or metalloid to those atoms.", "The values leave out spin–orbit coupling.", "The remaining notes are on the crystal's structure and ground state.", "The gap in r²SCAN is typically 20 to 30% too narrow, by our tests.", "With spin–orbit coupling a gap in r²SCAN is usually too narrow, so it needn't be nearer the real one than the gap without."], "caution": "The crystal's structure or ground state is in some doubt; see the notes after the results.", "structure": {"cell": {"a": 24.953, "b": 5.428, "c": 12.909, "beta": 114.35}, "sites": [["Cs", "4i", 0.0178, 0, 0.1978], ["Cs", "4i", 0.207, 0, 0.8393], ["Cs", "4i", 0.2227, 0, 0.3576], ["Pb", "4i", 0.3956, 0, 0.9621], ["Pb", "4i", 0.4036, 0, 0.5231], ["C", "4i", 0.1458, 0, 0.5417], ["C", "4i", 0.1504, 0, 0.0471], ["C", "4i", 0.362, 0, 0.7121], ["O", "4i", 0.1024, 0, 0.062], ["O", "4i", 0.104, 0, 0.4414], ["O", "4i", 0.3312, 0, 0.7722], ["O", "4i", 0.3336, 0, 0.6028], ["O", "4i", 0.418, 0, 0.7595], ["O", "8j", 0.1669, 0.2055, 0.5927], ["O", "8j", 0.1746, 0.2052, 0.0392], ["I", "4i", 0.4234, 0, 0.2594]], "relaxed_in": "r²SCAN", "starting_structure": "a calculated one from the Materials Cloud three-dimensional crystals database, as copied in the data set Massive Atomic Diversity"}, "values": {"mean_charges_e": {"Cs": 0.9, "Pb": 1.37, "C": 2.32, "O": -1.29, "I": -0.74}, "charges_of_unlike_sites_e": {"O1": -1.32, "O2": -1.32, "O3": -1.27, "O4": -1.28, "O5": -1.32, "O6": -1.29, "O7": -1.28}, "mean_basin_volumes_Å3": {"Cs": 37.4, "Pb": 27.1, "C": 3.5, "O": 16.5, "I": 57.5}}, "ground_state": {"method": "r²SCAN", "program": "our DFT code", "energy_above_hull_meV_per_atom": 0, "magnetic_order": "none"}, "notes_on_the_results": {"notes": ["The basins leave out 4% of the cell, where the density is under 0.001 electrons per bohr³.", "The remaining notes are on the crystal's structure and ground state.", "The ground state's band edges weren't searched for again with spin–orbit coupling, so its gap with that may be too wide."]}, "run_times": {"this_property": ["Our DFT code, r²SCAN single point with Bader charges (36 atoms, 60 k-points): 30 s on 16 vCPUs (AMD EPYC)."]}}